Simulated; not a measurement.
{"formula": "W6Mo2Cr", "space_group": "Fmmm", "property": "electric field gradients and quadrupole couplings", "method": {"name": "r²SCAN", "program": "dft", "known_error": "In our tests on 74 crystals, 83 quadrupole couplings of various elements lay typically 10% from the measured ones, and within 25% four times in five, though small ones can be far off."}, "notes": ["The gradients are for atoms at rest. Vzz is the tensor's principal value of largest size. A coupling is the size of eQVzz/h, for the isotope's tabulated quadrupole moment Q (Stone, IAEA, INDC(NDS)-0833, 2021). A site's number counts its element's sites in the structure's order.", "Spin–orbit coupling is left out, which can move the gradients at and beside W. In our tests it moved some heavy elements' by next to nothing, and Bi's in Bi₂Se₃ by over half.", "We haven't compared a gradient at W1 and W2 with measurement, so the known error doesn't cover it.", "The remaining notes are on the crystal's structure and ground state.", "r²SCAN puts the magnetic metals Cr, Fe and Co too low in energy beside many of their compounds, so one that has been made can seem unstable, most of all where that element is among its competing phases."], "caution": "Some of these results are doubtful; see the notes after them.", "structure": {"cell": {"a": 4.434, "b": 9.406, "c": 13.298}, "sites": [["W", "8h", 0, 0.3354, 0], ["W", "16m", 0, 0.1654, 0.1648], ["Mo", "8i", 0, 0, 0.3344], ["Cr", "4a", 0, 0, 0]], "relaxed_in": "r²SCAN", "starting_structure": "a calculated one from the Alexandria database"}, "values": {"sites": {"W1": {"Vzz_1e21_V_per_m2": -1.54, "asymmetry": 0.73}, "W2": {"Vzz_1e21_V_per_m2": -1.64, "asymmetry": 0.75}, "Mo": {"Vzz_1e21_V_per_m2": null}, "Cr": {"Vzz_1e21_V_per_m2": 0.85, "asymmetry": 0.6, "Vzz_axis": "along b", "isotope": "53Cr", "quadrupole_coupling_size_MHz": 3.09, "highest_NQR_line_MHz": 1.63}}}, "ground_state": {"method": "r²SCAN", "program": "dft", "energy_above_hull_meV_per_atom": 71, "magnetic_order": "none"}, "notes_on_the_results": {"notes": ["In 10²¹ V/m², Vzz comes out as −0.26 (asymmetry 0.90) at Mo. That isn't given as a value, since it changes much with the k-points.", "By Löwdin's projections, Cr's d orbitals hold 5.19 electrons, and dxy + dx²−y² − (dxz + dyz)/2 − dz² is +0.03, with z along the axis of Vzz. These counts move charge from anions to cations, so they compare only between sites with like neighbours, and to about 0.03 electron. A positive imbalance makes Vzz more positive, but uneven p orbitals, which aren't counted, often outweigh it.", "At W1 and W2, a coarser mesh of k-points may change the gradient by up to a quarter, or by 0.04 × 10²¹ V/m² where it is small.", "Where the asymmetry is near 1, Vzz's sign and axis say little."]}, "run_times": {"this_property": ["r²SCAN single point with electric field gradients, 2 runs (9 atoms): 14 s (1,372 k-points) and 19 s (3,000 k-points) on 16 vCPUs (AMD EPYC).", "r²SCAN single point (9 atoms, 648 k-points): 33 s on 4 vCPUs (AMD EPYC).", "Together these used 11 vCPU-minutes."]}}